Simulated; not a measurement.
{"material": "GaN with B on 16.7% of the cation sites, as a (0001) film at +3% biaxial strain", "wanted": "its permittivity, stiffness and piezoelectric constants", "series": ["GaN with 8 X on cation sites, in a cell of 48 formula units, as a film at +3% strain: the element X changes", "Wurtzites with 8 B on cation sites, in a cell of 48 formula units, as a film at +3% strain: the host changes", "GaN with n B on cation sites, in a cell of 48 formula units, as a film at +3% strain: the number n changes", "GaN with 8 B on cation sites, in a cell of 48 formula units, as a film: the strain changes"], "method": "Plane-wave PAW DFT in our DFT code, at 0 K, in a neutral periodic cell of 48 formula units, Ga40B8N48, with a smooth cutoff centred at 570 eV (510 in HSE06). Structures were searched with the learned potential PET-MAD, and relaxed on the forces of r²SCAN+rVV10. The cations are in one fixed quasi-random arrangement. The film is a bulk cell with no surfaces, whose plane is held at this strain from the same composition's stress-free wurtzite phase (positive is tensile). Its height is free. Values in r²SCAN, PBEsol and LDA are each relaxed again in that functional, on its own lattice. Gaps are between the last filled and the first empty level on four k-points that include Γ, after a search for lower electronic states, and HSE06's are on the r²SCAN+rVV10 structures. Optical permittivities and Born charges are by perturbation theory, on k-points that our DFT code refines. The ions' harmonic response, the stiffness and the Berry phases are by finite differences on a shifted 2×2×2 k-mesh.", "definitions": "Permittivities are relative and at fixed strain, stiffnesses are at fixed field, and piezoelectric constants are the proper ones. All are those of one domain, with no part from moving walls, hopping defects or a change of phase. Axis 3 is c, from a cation to the anion that it bonds along c, and the tensors are averaged about it. d33f = e33/C33 and e31f = e31 − e33·C13/C33 are a clamped film's, kt² = e33²/(e33² + ε₀·ε33·C33), and the sound speed is the longitudinal one at open circuit. Stiffnesses are the slopes of the stress in the strained state, and C13 is that of σ3. The effective polar frequency is that at which one vibration with all the Born charges' strength would give the ions' part of the permittivity. The shifts are means along axis 3, for a field or a strain along it, and linearity is tested only there. Coordinations are Hoppe's effective ones.", "known_errors": ["Mean errors of r²SCAN+rVV10 against measurements at room temperature, with marks that were set beforehand: undoped wurtzites' stiffness, 5% on 15 values (mark 10%); undoped wurtzites' piezoelectric constants, 17% on 6 values (mark 20%); undoped wurtzites' static permittivity, 8% on 5 values (mark 15%); d33 in wurtzite alloys other than AlScN, 57% on 4 values (mark 30%), which misses; their gain in d33, 37% on 6 changes with doping (mark 50%); wurtzites' optical permittivity, 12% on 11 values (mark 10%) and 37% on 5 changes with doping (mark 50%), which misses.", "For GaN alone, the sizes were off by these amounts: static permittivity +0 to +1% (2 values); stiffness −2 to +5% (5 values); optical permittivity +1% (1 value).", "Most alloys' measured values are films' or resonators', and laboratories differ by up to about half, so that error may not all be the method's. Strained films, GaN's piezoelectric constants and hosts other than AlN, GaN and ZnO weren't checked against measurements.", "Against denser k-meshes, in three alloys, the semilocal permittivities, stiffnesses and e33 moved by 0.2% at most, and the shears' e by under 2%.", "In 8 polar cells VASP, along our DFT code's patterns of shifts, differed on average by 12.6% in the ions' part of ε33, 1.2% in e33 and 0.3% in C33.", "In 12 nitride alloys, the standard deviation between two or three quasi-random arrangements was 0 to 8% in e33, 1 to 12% in d33f and 0 to 5% in ε33."], "phases": {"wurtzite": {"static_permittivity_33": {"r²SCAN+rVV10": 11.09, "r²SCAN": 11.16, "PBEsol": 11.72, "LDA": 11.25}, "static_permittivity_11": {"r²SCAN+rVV10": 11.15, "r²SCAN": 11.29, "PBEsol": 11.61, "LDA": 11.21}, "optical_permittivity_33": {"r²SCAN+rVV10": 5.52, "r²SCAN": 5.51, "PBEsol": 6.0, "LDA": 5.81}, "optical_permittivity_11": {"r²SCAN+rVV10": 5.61, "r²SCAN": 5.6, "PBEsol": 6.1, "LDA": 5.92}, "e33_C_per_m2": {"r²SCAN+rVV10": 1.1, "r²SCAN": 1.03, "PBEsol": 1.1, "LDA": 1.17}, "e31_C_per_m2": {"r²SCAN+rVV10": -0.04, "r²SCAN": -0.01, "PBEsol": -0.03, "LDA": -0.04}, "e15_C_per_m2": {"r²SCAN+rVV10": -0.02, "r²SCAN": 0.02, "PBEsol": -0.05, "LDA": -0.07}, "d33f_pm_per_V": {"r²SCAN+rVV10": 2.82, "r²SCAN": 2.68, "PBEsol": 2.97, "LDA": 2.96}, "e31f_C_per_m2": {"r²SCAN+rVV10": -0.31, "r²SCAN": -0.25, "PBEsol": -0.3, "LDA": -0.32}, "thickness_coupling_kt2_percent": {"r²SCAN+rVV10": 3.1, "r²SCAN": 2.7, "PBEsol": 3.1, "LDA": 3.4}, "C33_GPa": {"r²SCAN+rVV10": 389, "r²SCAN": 385, "PBEsol": 370, "LDA": 394}, "C11_GPa": {"r²SCAN+rVV10": 329, "r²SCAN": 325, "PBEsol": 310, "LDA": 327}, "C12_GPa": {"r²SCAN+rVV10": 96, "r²SCAN": 92, "PBEsol": 87, "LDA": 92}, "C13_GPa": {"r²SCAN+rVV10": 94, "r²SCAN": 92, "PBEsol": 89, "LDA": 95}, "C44_GPa": {"r²SCAN+rVV10": 111, "r²SCAN": 111, "PBEsol": 105, "LDA": 111}, "sound_speed_along_c_km_per_s": {"r²SCAN+rVV10": 8.37, "r²SCAN": 8.34, "PBEsol": 8.18, "LDA": 8.35}, "gap_eV": {"r²SCAN+rVV10": 2.06, "r²SCAN": 2.03, "PBEsol": 1.62, "LDA": 1.87, "HSE06": 2.95}, "lattice_constants_A": {"r²SCAN+rVV10": [3.162, 4.949], "r²SCAN": [3.169, 4.959], "PBEsol": [3.166, 4.956], "LDA": [3.14, 4.913]}, "what_explains_them_in_r²SCAN+rVV10": {"c_over_a": 1.565, "mean_u": 0.3799, "least_and_most_buckling_of_a_column_A": [0.49, 0.81], "volume_per_cation_site_A3": 21.43, "density_g_per_cm3": 5.727, "by_element": {"Ga": {"coordination": 4.0, "bond_A": 1.958, "bader_charge_e": 1.65, "born_charge_11_33_e": [2.66, 2.79], "shift_against_N_pm_per_MV_per_cm": 0.25, "shift_against_N_pm_per_percent_of_strain": 1.03}, "B": {"coordination": 3.7, "bond_A": 1.619, "bader_charge_e": 2.21, "born_charge_11_33_e": [2.41, 2.44], "shift_against_N_pm_per_MV_per_cm": 0.17, "shift_against_N_pm_per_percent_of_strain": 0.06}, "N": {"coordination": 3.2, "bond_A": 1.831, "bader_charge_e": -1.75, "born_charge_11_33_e": [-2.62, -2.73]}}, "mean_stress_in_the_plane_GPa": 10.5, "effective_polar_frequency_11_33_per_cm": [528, 547], "ions'_part_of_the_permittivity_33": {"linear": 5.58, "between fields of ±1 MV/cm": 5.58}, "with_the_ions_clamped": {"e33_C_per_m2": -0.75, "C33_GPa": 481}, "ions'_part_of_e33_C_per_m2": {"linear": 1.85, "between strains of ±0.5%": 1.85}}}}, "changes": {"from": "GaN with B on 16.7% of the cation sites, as a (0001) film at 0% biaxial strain", "the wurtzite phase's static permittivity along c": {"r²SCAN+rVV10": -0.75, "r²SCAN": -0.61, "PBEsol": -1.16, "LDA": -2.2, "methods_agree_on_the_sign": "yes"}, "the wurtzite phase's e33, in C/m²": {"r²SCAN+rVV10": 1.12, "r²SCAN": 1.0, "PBEsol": 1.44, "LDA": 2.34, "methods_agree_on_the_sign": "yes"}, "the wurtzite phase's d33 with its plane clamped, in pm/V": {"r²SCAN+rVV10": 2.88, "r²SCAN": 2.61, "PBEsol": 3.92, "LDA": 6.79, "methods_agree_on_the_sign": "yes"}, "the wurtzite phase's thickness coupling kt², in %": {"r²SCAN+rVV10": 3.1, "r²SCAN": 2.7, "PBEsol": 2.8, "LDA": -0.2, "methods_agree_on_the_sign": "no"}, "the wurtzite phase's C33, in GPa": {"r²SCAN+rVV10": -7, "r²SCAN": -14, "PBEsol": 16, "LDA": 89, "methods_agree_on_the_sign": "no"}}, "r²SCAN+rVV10_structure_of_the_wurtzite_phase": {"cell_A": [[9.487, 0.0, 0.0], [0.0, 10.955, 0.0], [0.0, 0.0, 9.897]], "fractional_positions": {"Ga": "0.9949 0.9979 0.0010; 0.1695 0.2540 0.9987; 0.9991 0.1732 0.2498; 0.1730 0.4266 0.2521; 0.0049 0.0007 0.4994; 0.1746 0.2535 0.4991; 0.0031 0.1677 0.7505; 0.1762 0.4315 0.7385; 0.9966 0.4978 0.0055; 0.1728 0.7451 0.9952; 0.9993 0.6613 0.2501; 0.1719 0.9126 0.2538; 0.0036 0.5031 0.4947; 0.1799 0.7475 0.4965; 0.0006 0.6681 0.7492; 0.1730 0.9143 0.7425; 0.3379 0.0005 0.9974; 0.5010 0.2462 0.9980; 0.3349 0.1672 0.2565; 0.4957 0.4361 0.2557; 0.4931 0.2593 0.5052; 0.3369 0.1717 0.7438; 0.3401 0.5077 0.9826; 0.4895 0.7498 0.0037; 0.4872 0.9105 0.2467; 0.4874 0.7444 0.4827; 0.4948 0.9110 0.7465; 0.8307 0.2485 0.0081; 0.6626 0.1742 0.2452; 0.6536 0.0033 0.4971; 0.8321 0.2522 0.4952; 0.6688 0.1618 0.7580; 0.8316 0.4146 0.7508; 0.6708 0.5018 0.0105; 0.8180 0.7500 0.0050; 0.8201 0.9136 0.2463; 0.6544 0.4956 0.4970; 0.8292 0.7525 0.4989; 0.6445 0.6578 0.7503; 0.8232 0.9156 0.7564", "B": "0.3343 0.0001 0.5037; 0.5409 0.3975 0.7658; 0.3317 0.6635 0.2464; 0.3258 0.5139 0.5018; 0.3275 0.6655 0.7323; 0.6621 0.9982 0.0058; 0.8395 0.4180 0.2607; 0.7068 0.6422 0.2695", "N": "0.9960 0.9963 0.1964; 0.1704 0.2565 0.1948; 0.0034 0.1705 0.4431; 0.1897 0.4305 0.4478; 0.9970 0.9960 0.6952; 0.1693 0.2576 0.6921; 0.9997 0.1676 0.9464; 0.1688 0.4221 0.9373; 0.9794 0.4870 0.2041; 0.1791 0.7358 0.1952; 0.0019 0.6743 0.4433; 0.1913 0.9268 0.4510; 0.9919 0.5011 0.6880; 0.1843 0.7431 0.6920; 0.9926 0.6694 0.9471; 0.1675 0.9155 0.9388; 0.3285 0.0051 0.1877; 0.4959 0.2651 0.1917; 0.3369 0.1468 0.4532; 0.4696 0.4307 0.4488; 0.3361 0.0045 0.6675; 0.5091 0.2734 0.7039; 0.3335 0.1666 0.9366; 0.5122 0.4117 0.9172; 0.3337 0.5263 0.1818; 0.4576 0.7412 0.1949; 0.3300 0.6470 0.4151; 0.4751 0.9251 0.4452; 0.3180 0.5364 0.6595; 0.4738 0.7385 0.6831; 0.3330 0.6671 0.9003; 0.5193 0.9250 0.9462; 0.6575 0.0005 0.1699; 0.8307 0.2765 0.2030; 0.6596 0.1724 0.4399; 0.8327 0.4190 0.4215; 0.6599 0.9994 0.6888; 0.8325 0.2477 0.6909; 0.6673 0.1428 0.9547; 0.8306 0.4140 0.9428; 0.6902 0.5105 0.2108; 0.8084 0.7322 0.2035; 0.6698 0.6618 0.4181; 0.8273 0.9211 0.4400; 0.6459 0.4825 0.6969; 0.8202 0.7455 0.6936; 0.6561 0.6640 0.9429; 0.8066 0.9251 0.9551"}}, "run_times": ["one phase's search with PET-MAD, and its r²SCAN+rVV10 relaxations in our DFT code (96 atoms): 242 s on 4 vCPUs (AMD EPYC).", "one phase's search with PET-MAD, and its r²SCAN+rVV10 relaxations in our DFT code (96 atoms): 132 s on 8 vCPUs (AMD EPYC).", "one phase's r²SCAN+rVV10 relaxations in our DFT code as a clamped film, with starts and steps from PET-MAD (96 atoms): 179 s on 8 vCPUs (AMD EPYC).", "r²SCAN+rVV10 relaxations and responses to fields and strains, for 1 phase, in our DFT code (96 atoms): 100 s on one H200.", "the phases relaxed again in r²SCAN, in our DFT code, with steps from PET-MAD (96 atoms): 87 s on 8 vCPUs (AMD EPYC).", "r²SCAN relaxations and responses to fields and strains, for 1 phase, in our DFT code (96 atoms): 66 s on one H200.", "the phases relaxed again in PBEsol, in our DFT code, with steps from PET-MAD (96 atoms): 78 s on 8 vCPUs (AMD EPYC).", "PBEsol relaxations and responses to fields and strains, for 1 phase, in our DFT code (96 atoms): 58 s on one H200.", "the phases relaxed again in LDA, in our DFT code, with steps from PET-MAD (96 atoms): 73 s on 8 vCPUs (AMD EPYC).", "LDA relaxations and responses to fields and strains, for 1 phase, in our DFT code (96 atoms): 48 s on one H200.", "HSE06 single points in our DFT code, with a search for lower electronic states (96 atoms): 13 s on one H200."]}